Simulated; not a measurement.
{"material": "amorphous Si₆₄Zr₂₃B₁₃ oxide", "family": "silicate glasses and oxynitrides", "design": {"base": "Si", "second": "B", "second_percent": 13, "third": "Zr", "third_percent": 23, "fourth": null, "fourth_percent": 0, "nitrogen": 0}, "nominal_atomic_percent": {"B": 4.43, "O": 65.93, "Si": 21.81, "Zr": 7.84}, "method": "The learned potential PET-MAD-S 1.6 cooled 6 melts of about 100 atoms (starting temperature 4200 to 4500 K) at 110 to 120 K/ps, with its pressure corrected to DFT's, to 45% of their starting temperature, and then to 300 K in a few ps. r²SCAN+rVV10 then relaxed each glass's atoms and volume at 0 K. Springs kept the hot anions from pairing. So fast a quench leaves more disorder than a real glass has, and the composition may really crystallise or unmix. VASP then calculated the cells in r²SCAN+rVV10 at one k-point, without spin. A cell counts as relaxed if no force is over 0.15 eV/Å. A learned potential proposes how the ions follow a strain or a field, and directions in which it slides are pinned. That can leave one cell's modulus a fifth too high. The moduli are Voigt's averages, an upper bound. Neighbours are counted within 1.32 times the cation's usual distance to its three nearest anions, and their means are over the cations. The mean bond length averages each kind of bond's median. The formation energy is from the elements' crystals and molecules, whose runs had their own cutoff and k-meshes, with no correction. The electrons' responses are plain r²SCAN's. The spectrum is of independent electrons on a finer mesh, with the empty bands raised by HSE06's shift. Tauc's line is fitted where α is 30,000 to 200,000 per cm, and no gap is given where it ends well below the cells' lowest transitions. The index is at 633 nm, from ε∞ in a finite field, with that spectrum's dispersion.", "check_against_measurements": {"summary": "Against measurements on dense films and bulk glasses of oxides and oxynitrides, this method's mean error, and its root-mean-square error in a change, were: density 1% low and 5% (45 cases); Young's modulus 18% low and 21% (29 cases); index 1% high and 3% (34 cases); dielectric constant κ 3% low and 37% (76 cases); Tauc gap 13% low and 23% (31 cases, and 1 with no value). Over amorphous materials of all sorts, they were 1% high and 2% for 50 bond lengths, and 1% high and 13% for 53 coordination numbers. No formation energy or thermal conductivity was compared.", "properties": {"density": {"bar": "met", "least_change_taken_as_resolved": "12%"}, "Young's modulus": {"bar": "missed, with an error in a change of 21% (23% among films), against a bar of 11% and 64% for predicting no change", "least_change_taken_as_resolved": "26%"}, "refractive index": {"bar": "missed, with an error in a change of 4.1% among films, against a bar of 3.5% and 19% for predicting no change", "least_change_taken_as_resolved": "7%"}, "dielectric constant κ": {"bar": "missed, with an error in a change of 37% (45% among films), against a bar of 15% and 90% for predicting no change", "least_change_taken_as_resolved": "57%"}, "Tauc gap": {"bar": "missed, with an error in a change of 23%, against a bar of 9% and 39% for predicting no change", "least_change_taken_as_resolved": "26%"}, "mean bond length": {"bar": "missed, with an error in a change of 2.7% among films, against a bar of 2% and 22% for predicting no change", "least_change_taken_as_resolved": "4%"}, "mean coordination number": {"bar": "missed, with an error in a change of 13% (15% among films), against a bar of 10% and 69% for predicting no change", "least_change_taken_as_resolved": "17%"}}}, "density_g_per_cm3": {"mean": 2.922, "standard_error": 0.039, "cells": 6}, "youngs_modulus_gpa": {"mean": 69.545, "standard_error": 5.555, "cells": 6}, "refractive_index": {"mean": 1.635, "standard_error": 0.011, "cells": 4}, "static_dielectric_constant": {"mean": 6.43, "standard_error": 0.264, "cells": 4}, "tauc_gap_ev": {"mean": 5.922, "standard_error": 0.069, "cells": 4}, "mean_coordination": {"mean": 4.221, "standard_error": 0.035, "cells": 6}, "mean_bond_length_angstrom": {"mean": 1.728, "standard_error": 0.007, "cells": 6}, "formation_energy_ev_per_atom": {"mean": -3.043, "standard_error": 0.009, "cells": 6}, "reuss_lower_bound_on_youngs_modulus_gpa": 57.424, "neighbours": {"B": {"O": {"number": 3.038, "median_distance_angstrom": 1.371}}, "O": {"B": {"number": 0.2, "median_distance_angstrom": 1.371}, "Si": {"number": 1.327, "median_distance_angstrom": 1.622}, "Zr": {"number": 0.653, "median_distance_angstrom": 2.053}}, "Si": {"O": {"number": 4.0, "median_distance_angstrom": 1.622}}, "Zr": {"O": {"number": 5.489, "median_distance_angstrom": 2.053}}}, "spectrum": {"note": "Near and below the gap it includes the defect states that so fast a quench leaves.", "photon_energy_ev": [4.9, 5.4, 5.9, 6.4, 6.9, 7.4, 7.9, 8.4, 8.9], "epsilon_2": [0.0, 0.015, 0.04, 0.205, 0.651, 1.337, 1.548, 1.677, 1.641]}, "notes_on_the_results": {"remarks": ["HSE06's highest filled and lowest empty levels at Γ, which may be a defect's, lie 5.64, 5.20, 5.11, 5.86 eV apart in the cells. It puts the six levels on each side of the gap 1.23 eV further apart, on average, than r²SCAN does.", "Tauc's line is fitted to the cells' mean r²SCAN spectrum of independent electrons, raised by that much, where α is 30,000 to 200,000 cm⁻¹. α first reaches 10,000 cm⁻¹ at 6.05 eV and 100,000 cm⁻¹ at 6.85 eV.", "The cells' own indices are 1.654, 1.641, 1.644, 1.602, and those cells' mean density is 2.940 g/cm³."]}, "run_times": ["melt and quench on the learned potential PET-MAD-S 1.6 (with VASP's single points, to correct its pressure), 6 runs (99 to 100 atoms): 6,060 to 8,789 s each on 4 vCPUs (AMD EPYC).", "r²SCAN+rVV10 relaxation in VASP, 6 runs (99 to 100 atoms): 344 to 1,325 s each on 16 vCPUs (AMD EPYC, Intel Xeon).", "r²SCAN response to a field in VASP, 4 runs (99 to 100 atoms): 915 to 2,468 s each on 16 vCPUs (AMD EPYC, Intel Xeon).", "r²SCAN response to a field in VASP (again, by damped steps, as the Born charges had missed their sum rule), 2 runs (99 to 100 atoms): 2,139 to 2,649 s each on 16 vCPUs (AMD EPYC).", "r²SCAN+rVV10 force constants in VASP, 4 runs (99 to 100 atoms): 369 to 708 s each on 16 vCPUs (AMD EPYC, Intel Xeon).", "r²SCAN+rVV10 elastic constants in VASP, 6 runs (99 to 100 atoms): 882 to 1,860 s each on 16 vCPUs (AMD EPYC, Intel Xeon).", "HSE06 levels in VASP, 4 runs (99 to 100 atoms): 175 to 199 s each on 16 vCPUs (AMD EPYC).", "r²SCAN optical spectrum in VASP, 4 runs (99 to 100 atoms): 356 to 986 s each on 16 vCPUs (AMD EPYC, Intel Xeon)."]}